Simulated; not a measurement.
{"formula": "SrAu2O4", "space_group": "I4_1/a", "property": "point defect", "of": {"defect": "O vacancy"}, "method": {"name": "HSE06 supercell at one k-point, with the atoms held where r²SCAN left them after a search in PBEsol, and corrected for its size", "program": "VASP 6.6.1, with our DFT code for the band gap and the permittivities, and pydefect 0.10.1 for the correction", "known_error": "Seven anion vacancies' levels were 0.5 eV from measured ones on average."}, "notes": ["Charges from +2 to −2 were calculated, in a supercell of 70 atoms whose images lie 10.2 Å apart. There, at one mean-value k-point, away from Γ, VASP relaxed twelve defect structures with PBEsol, and then, with r²SCAN, the best at each charge that the defect held. A relaxation stops, often at its first step in the second functional, once it is predicted to gain under 4 meV more in the first or 8 meV in the second, and that gain is counted. One that runs out of steps may have up to 50 meV left. The size correction (after Kumagai and Oba) uses a static permittivity of 8.9 to 10.8 by axis.", "The remaining notes are on the crystal's structure and ground state.", "In our tests on compounds of Rh, Ir, Pd, Pt or Au with oxygen or a halogen, the gap in r²SCAN was typically 30 to 50% narrower than HSE06's, which may itself be too wide.", "With spin–orbit coupling a gap in r²SCAN is usually too narrow, so it needn't be nearer the real one than the gap without."], "caution": "Some of these results are doubtful; see the notes after them.", "values": {"host_band_gap_eV": 3.25, "stable_charges": [0, -1, -2], "transition_levels": [{"charges": "0/-1", "above_valence_band_eV": 2.37, "below_conduction_band_eV": 0.89}, {"charges": "-1/-2", "above_valence_band_eV": 3.07, "below_conduction_band_eV": 0.19}]}, "structure": {"origin_choice": 2, "cell": {"a": 6.213, "c": 10.188}, "sites": [["Sr", "4a", 0, 0.25, 0.125], ["Au", "8d", 0, 0, 0.5], ["O", "16f", 0.151, 0.4692, 0.3268]], "relaxed_in": "r²SCAN", "starting_structure": "a measured one from the Crystallography Open Database"}, "ground_state": {"method": "r²SCAN", "program": "our DFT code", "energy_above_hull_meV_per_atom": 0, "magnetic_order": "none"}, "notes_on_the_results": {"notes": ["VASP then ran HSE06 on three of the defect's structures and on the perfect cell, with the atoms held. Those are the states that were stable in r²SCAN or might become so, and the hybrid hasn't tested any other charge. The valence-band top is the perfect cell's highest level, moved by r²SCAN's step from its k-point to the true top, and the gap of 3.3 eV is HSE06's by our DFT code. These values leave out spin–orbit coupling, which narrows the ground state's gap by 0.11 eV.", "As the Fermi level rises through the gap, the defect's charge goes from 0 to −1, then −2. (0/−1) lies 2.37 eV above the valence-band top and 0.89 eV below the conduction-band bottom. (−1/−2) lies 3.07 eV above the valence-band top and 0.19 eV below the conduction-band bottom. No positive state was found to be stable in the gap.", "Counting from the valence-band top, the study from r²SCAN's energies, in the same gap, has (0/−1) at 2.47 eV; (−1/−2) at 3.12 eV.", "At a charge of 0, its 2 nearest Au (at first 2.01 Å away) move about 0.2 Å inwards. At a charge of −1, with one unpaired electron and 82% of the atoms' spin on two Au and two O, its 2 nearest Au (at first 2.01 Å away) move about 0.2 Å inwards. At a charge of −2, its 2 nearest Au (at first 2.01 Å away) move about 0.25 Å inwards.", "That near the conduction-band bottom, and at so high a charge, (−1/−2) may not lie in the gap at all, given the error of the correction for the cell's size.", "HSE06 often makes so wide a gap too narrow, by a few tenths of an eV or, in the widest, by over 2 eV, so levels may lie further from one edge or both than is given, and one just inside the true gap may be missed."]}, "run_times": {"this_property": ["Our DFT code, r²SCAN single point (14 atoms, 4×4×4 k-mesh): 8 s on 4 vCPUs (AMD EPYC).", "Our DFT code, HSE06 single point with band energies (14 atoms, 4×4×4 k-mesh, bands at 2 k-points): 44 s on 16 vCPUs (AMD EPYC).", "Our DFT code, r²SCAN single point with band energies (14 atoms, 5×5×5 k-mesh, bands at 4 k-points): 10 s on 4 vCPUs (AMD EPYC).", "Our DFT code, r²SCAN DFPT Γ-point phonons, permittivity and Born charges with their ground state (14 atoms, 75 k-points, further k-points of its own for the field's response): 20 s on 16 vCPUs (AMD EPYC).", "pydefect, finite-size charge corrections, 13 runs: 2 to 3 s each on 4 vCPUs (AMD EPYC), summing to 28 s.", "Its runs, timed or not, include those on the perfect crystal, and the semilocal search for the defect's structures."]}}